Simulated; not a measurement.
{"formula": "LaSc5", "space_group": "Cm", "property": "plasma frequency and Fermi velocity", "method": {"name": "r²SCAN", "program": "The DFT code and BoltzTraP2 26.3.1", "known_error": "In our tests on 28 metals, its plasma frequencies missed the measured ones by 13% in the median and were mostly too high, most of all in the magnets Fe and FeSn, at 1.7 and 2.6 times the measured."}, "notes": ["BoltzTraP2 interpolated the bands from 495 irreducible k-points. The sums over the Fermi surface are at 300 K, without spin–orbit coupling. The plasma frequency is Drude's, unscreened. All electrons are taken to have one mean free path λ, which isn't calculated. Correlations that make electrons heavier are left out.", "These are the figures of the magnetic order that is given, and can change much with that order.", "The remaining notes are on the crystal's structure and ground state.", "r²SCAN can give a metal moments that are too large, or that the real one lacks, and can choose the wrong order."], "structure": {"cell": {"a": 12.247, "b": 3.402, "c": 7.978, "beta": 103.98}, "sites": [["La", "2a", 0, 0, 0], ["Sc", "2a", 0.0579, 0, 0.5931], ["Sc", "2a", 0.3289, 0, 0.6471], ["Sc", "2a", 0.3835, 0, 0.2775], ["Sc", "2a", 0.675, 0, 0.333], ["Sc", "2a", 0.7256, 0, 0.9251]], "relaxed_in": "r²SCAN", "starting_structure": "a calculated one from the Alexandria database"}, "values": {"plasma_frequency_eV": 1.5, "rms_fermi_velocity_1e5_m_per_s": 1.49, "resistivity_times_mean_free_path_1e-16_ohm_m2": 34.9, "lowest_plasma_frequency_eV": 1.18, "highest_plasma_frequency_eV": 1.82, "resistivity_times_mean_free_path_along_best_axis_1e-16_ohm_m2": 24.6, "resistivity_times_mean_free_path_along_worst_axis_1e-16_ohm_m2": 52.6}, "ground_state": {"method": "r²SCAN", "program": "dft", "energy_above_hull_meV_per_atom": 65, "magnetic_order": "antiferromagnetic"}, "notes_on_the_results": {"notes": ["The plasma frequency is 1.82 eV along b, 1.44 at 8° from a and 1.18 at 8° from the normal to the ab plane, with a root mean square of 1.50. On their own k-mesh, these sums have 1.05 states per eV and atom at the Fermi level.", "The resistivity times λ is 24.6 × 10⁻¹⁶ Ω m² along b, 38.0 at 15° from a and 52.6 at 15° from the normal to the ab plane, with a harmonic mean of 34.9."]}, "run_times": {"this_property": ["r²SCAN single point with band energies, 5 runs (12 atoms, 288 k-points, spin-polarised): from 89 s (bands at 72 k-points) to 2.9 min (bands at 320 k-points) on 16 vCPUs (AMD EPYC), summing to 12 min.", "BoltzTraP2, band interpolation and Boltzmann transport, 3 runs (12 atoms, 26 bands): from 6 s (72 irreducible k-points) to 8 s (495 irreducible k-points) on 4 vCPUs (AMD EPYC), summing to 20 s.", "Together these used 3.2 vCPU-hours."]}}